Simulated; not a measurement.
{"formula": "ZnMnSiO4", "space_group": "Cmcm", "property": "magnetic ground state among collinear orders", "method": {"name": "r²SCAN+U (U = 1.7 eV on Mn)", "program": "dft", "known_error": "On oxides and halides with a U in our tests, it told rightly whether a magnet has a net moment or is an antiferromagnet in 158 of 184, missed measured ordered moments by 0.3 μB on average, and gave an order to 10 of 11 that really have none. Its competing phases and elements may have used one too. Put on one zero, their energies agreed within 0.13 meV per atom in nine of ten, but about one magnetic run in fifty ended in another state."}, "notes": ["The moments are spins alone, and a site's is that within a sphere whose radius is about 0.4 of its atom's shortest bond.", "In our tests on oxides of divalent Mn or Ni, the gap in r²SCAN with a U was mostly too narrow, by up to 1.8 eV."], "caution": "Some of these results are doubtful; see the notes after them.", "values": {"magnetic_order": "antiferromagnetic", "kind_of_order_is_decided_in_this_method": true, "net_moment_μB_per_formula_unit": 0.0, "site_moments_μB": {"Mn": [4.27, -4.27]}, "list_of_orders": [{"order": "the ground state's order (spins opposed in all of the Mn–Mn pairs at 3.07 Å and none at 5.22 Å)", "energy_meV_per_magnetic_atom": -20}, {"order": "spins opposed in all of the Mn–Mn pairs at 3.07 Å and half at 5.22 Å", "energy_meV_per_magnetic_atom": -19.8}, {"order": "spins opposed in all of the Mn–Mn pairs at 3.07 Å and all at 5.22 Å", "energy_meV_per_magnetic_atom": -17.0}, {"order": "spins opposed in half of the Mn–Mn pairs at 3.07 Å and half at 5.22 Å", "energy_meV_per_magnetic_atom": -12.0}, {"order": "parallel spins", "energy_meV_per_magnetic_atom": 0}]}, "structure": {"cell": {"a": 5.738, "b": 8.728, "c": 6.126}, "sites": [["Zn", "4c", 0, 0.3364, 0.25], ["Mn", "4a", 0, 0, 0], ["Si", "4c", 0, 0.6446, 0.25], ["O", "8f", 0, 0.2467, 0.5349], ["O", "8g", 0.2237, 0.5247, 0.25]], "relaxed_in": "r²SCAN+U (U = 1.7 eV on Mn)", "starting_structure": "a calculated one from the Alexandria database"}, "ground_state": {"method": "r²SCAN+U", "program": "dft", "energy_above_hull_meV_per_atom": 28}, "notes_on_the_results": {"notes": ["By their coarse meshes of k-points, the list's energies can be several meV off.", "Spins are opposed in all of the Mn–Mn pairs at 3.06 Å. The spins form alternating (001) layers, 3.1 Å apart.", "This is the lowest state found from nine collinear starts. The list's distances and energies, per Mn, are from rougher runs with fewer k-points, on the structure relaxed from parallel spins. With the two compared states relaxed and with the full k-points, this state lies 20 meV per Mn below parallel spins. The list leaves out further states, from −10.3 up."]}}